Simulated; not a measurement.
{"formula": "VNi9Ge2", "space_group": "P4/mmm", "property": "optical response and colour of a metal", "method": {"name": "r²SCAN", "program": "dft", "known_error": "In our tests on 21 metals, its reflectance near 633 nm missed the measured one by 4 percentage points in the median, but by 19 to 28 in copper, TiN and AuAl₂, and in an earlier test by 38 in VN."}, "notes": ["The spectrum is that of independent particles, without local fields or spin–orbit coupling. The free electrons' damping isn't calculated, but taken as 0.1 eV. The transitions between bands are smeared by 0.1 eV, and their lifetimes, which would smooth peaks and dips, are left out.", "A reflectance is a flat surface's at normal incidence, and the colour is that of its mirror reflection in daylight. They and ε are means over polarisations. The film is free-standing and has that mean ε, and the sunlight is AM1.5G. The sphere is far smaller than the wavelength, and a value for a range is a mean over photon energy.", "The lowest plasmon is taken as the first energy at which ε₁ rises through zero with an ε₂ under 2, or under 5 if that zero is sharp. The strongest peak of energy loss can lie far higher. Over 8 eV ε₁ often grazes zero, so the plasmon can be many eV wide, and another zero could have counted. Its energy hasn't been tested against measurement."], "values": {"unscreened_plasma_energy_of_free_electrons_eV": 2.05, "least_unscreened_plasma_energy_over_polarisations_eV": 1.45, "polarisation_of_plasmon_and_onset": "across c", "lowest_plasmon_eV": 17.51, "interband_onset_eV": null, "reflectance_percent": {"450 nm": 62, "550 nm": 68, "633 nm": 67, "650 nm": 68}, "permittivity_at_633_nm": {"ε1": -11, "ε2": 31}, "interband_ε2": {"0.5 eV": 44, "0.75 eV": 68, "1 eV": 60, "1.25 eV": 70, "1.5 eV": 56, "2 eV": 30, "3 eV": 13, "5 eV": 7.2}, "plasmonic_quality_−ε1/ε2_at_633_nm": 0.35, "colour_CIELAB": {"L*": 85, "a*": -2, "b*": 4, "C*": 5}, "sunlight_absorbed_by_an_opaque_piece_percent": 33, "daylight_through_a_10_nm_film_percent": 15, "width_of_hyperbolic_range_eV": 0.0, "absorption_of_a_small_sphere_in_water_um2_per_um3": {"400 to 700 nm": 13, "700 to 1350 nm": 2.4}, "mean_interband_ε2_from_800_to_2500_nm": 62}, "structure": {"cell": {"a": 3.528, "c": 10.573}, "sites": [["V", "1a", 0, 0, 0], ["Ni", "1c", 0.5, 0.5, 0], ["Ni", "2e", 0, 0.5, 0.5], ["Ni", "2h", 0.5, 0.5, 0.3319], ["Ni", "4i", 0, 0.5, 0.1625], ["Ge", "2g", 0, 0, 0.3346]], "relaxed_in": "r²SCAN", "starting_structure": "a calculated one from the Alexandria database"}, "ground_state": {"method": "r²SCAN", "program": "dft", "energy_above_hull_meV_per_atom": 3, "magnetic_order": "none"}, "notes_on_the_results": {"notes": ["The free electrons' plasma energy is 2.05 eV (2.3 across c and 1.4 along c). The plasmon is given for light polarised across c, where the crystal conducts best. That polarisation's ε₁ first rises through zero at 0.25 eV, but with an ε₂ of 70 that is too damped to count as a plasmon. The lowest zero that is sharp, or has little loss, is the plasmon at 17.51 eV.", "Up to 8 eV, the mean ε₂ of the transitions between bands has a local peak of 71 at 1.2 eV. For light polarised across c, the ε₂ of the transitions between bands is already over 1 at 0.3 eV, the lowest energy that is looked at, so no onset is given. A clear window, in which it stays under 1 just above the plasmon, is looked for only where the plasmon lies under 5 eV.", "At 633 nm, depending on the polarisation, it reflects 70% across c and 63% along c, a contrast of 7 points.", "The absorption of a small sphere of it in water has no strong, clear peak between 0.5 and 5 eV, but rises to 66 μm² per μm³ by 5 eV. The sphere's plasmon needs ε₁ near −3.5 and a small ε₂.", "From 5.51 eV to 5.74 eV, ε₁ is negative for one polarisation and positive for another, and that is the widest of several such stretches. But to count as hyperbolic it has to be larger in size than ε₂ in both, and no such range is 0.05 eV wide. Within that stretch it comes nearest at 5.60 eV, where ε is 0.20 + 7.3i across c and −0.39 + 7.5i along c."]}, "run_times": {"this_property": ["r²SCAN single point with independent-particle optics (12 atoms, 432 k-points, 199 bands, k·p interpolation between the k-points): 2.9 min on 4 vCPUs (AMD EPYC)."]}}